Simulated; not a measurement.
{"formula": "Pu2O2(CN2)", "space_group": "P-3m1", "property": "refractive index and optical absorption", "method": {"name": "r²SCAN by independent particles, moved to HSE06's gap, without excitons, local fields, phonons or spin–orbit coupling", "program": "dft", "known_error": "We have no test on magnets, and in our tests on 54 other crystals with direct gaps over 1.2 eV, it missed the refractive index measured below the gap by 3% on average."}, "notes": ["Spin–orbit coupling, which is left out, splits a partly filled f shell, and may change the gap and this spectrum markedly.", "The onsets share the error of HSE06's gap. We have no test on such magnets, and in our tests on four magnetic dioxides of actinides HSE06 missed the measured gap by 0.3 eV on average.", "Coordinates of k are in the reciprocal axes of the conventional cell.", "The remaining notes are on the crystal's structure and ground state.", "A partly filled 5f shell has several states in r²SCAN, and a calculation can end in one that is up to 0.1 eV per atom above the lowest, with another gap and another ranking of the magnetic orders.", "r²SCAN puts the filled 5f levels of plutonium too high and the empty ones too low, so the real gap may be much wider than r²SCAN's.", "With spin–orbit coupling a gap in r²SCAN is usually too narrow, so it needn't be nearer the real one than the gap without.", "r²SCAN can choose the wrong magnetic order, or give one to a crystal that really has none."], "caution": "Some of these results are doubtful; see the notes after them.", "values": {"refractive_index_at_long_wavelengths": 2.15, "electronic_permittivity": 4.62, "refractive_index_at_589_nm": 2.25, "refractive_index_at_589_nm_by_polarisation": {"across c": 2.21, "along c": 2.34}, "birefringence_at_long_wavelengths": 0.175, "birefringence_at_589_nm": 0.132, "abbe_number": 11, "onset_of_direct_absorption_at_1_per_μm_eV": 2.97, "onset_above_band_gap_eV": 0.04, "onset_of_direct_absorption_at_10_per_μm_eV": 3.0, "direct_absorption_at_589_nm_per_μm": 0, "efficiency_of_an_ideal_solar_cell_0.5_μm_thick_by_direct_absorption_percent": 4.9}, "structure": {"cell": {"a": 3.874, "c": 8.257}, "sites": [["Pu", "2d", "1/3", "2/3", 0.3173], ["C", "1a", 0, 0, 0], ["O", "2d", "1/3", "2/3", 0.602], ["N", "2c", 0, 0, 0.1486]], "relaxed_in": "r²SCAN", "starting_structure": "a calculated one, made by putting other elements into a structure from the Materials Project or the Crystallography Open Database and relaxing it with the learned potential PET-OMat"}, "ground_state": {"method": "r²SCAN", "program": "dft", "energy_above_hull_meV_per_atom": 0, "magnetic_order": "antiferromagnetic"}, "notes_on_the_results": {"notes": ["Every transition is moved up by 2.28 eV, which makes the least direct gap 2.97 eV, as in HSE06. The band gap in HSE06 is 2.94 eV, and without phonons nothing is absorbed between the two.", "The transition across r²SCAN's least direct gap, at a point near k = (0.25, 0.25, 0), is weak: its Kane energy 2|p|²/m is 0.02 eV, as a mean over polarisations (0.02 across c and 0.00 along c). No transition at that point up to 3.0 eV higher has a mean Kane energy of 1 eV. But absorption is strong just above that gap, so the transition across the least direct gap doesn't describe the edge.", "The polarisations' onsets lie close together: their spread, from where one reaches 1 per μm to where all do, is 0.02 eV.", "Up to 10 eV, the mean ε₂, smoothed by 0.1 eV, has 6 peaks, of which the lowest in energy and the most prominent are 3.2 at 3.6 eV, 3.5 at 6.3 eV, 4.1 at 7.7 eV and 5.3 at 9.6 eV.", "Sunlight (AM1.5G) offers 2.2 mA/cm² above the band gap of 2.94 eV, of which a film 500 nm thick on a mirror, with no reflection at its front, absorbs 2.0. With only the radiative loss of a perfect absorber with that gap, a film's efficiency would be 4.9%. That is as uncertain as the absorption near the edge.", "The shift exceeds the gap that it corrects, so the strength of the absorption near the edge is uncertain. Where that absorption is strong, the index is uncertain too, even at long wavelengths. In a magnet one shift for all transitions is crude, and those within an ion's own shell, which colour many such crystals, are missing. Its magnetic order, with its orbitals, has less symmetry than the given structure, and so adds to any difference between polarisations. Domains, or warmth, would average that part out. Local fields, which are strong in a molecule or a molecular ion, would lower the index most along its bonds, and can halve the birefringence, though they hardly changed a carbonate's. With Pu, spin–orbit coupling could lower the edge by anything from almost nothing to about 1.2 eV, and no value from this spectrum is corrected for that. If p, d or f levels of Pu form a band edge, spin–orbit coupling mixes them, which can brighten a weak or forbidden transition, though not one that parity forbids. r²SCAN misplaces the f levels of Pu, so the transitions from or to them are unreliable.", "The order of its spins splits polarisations that the given structure makes alike, so the spread of the onsets is unsure, and the birefringence may owe something to that order.", "The remaining notes are on the crystal's structure and ground state.", "The ground state's moments on plutonium are the spins alone, without the orbital moments that spin–orbit coupling brings. The real moments on plutonium, and their order, may be quite different, or they may vanish.", "A distortion to a lower symmetry strains the crystal by up to 1.1% and shifts atoms by up to 0.06 Å, which is averaged out in the structure that is given."]}, "run_times": {"this_property": ["HSE06 single point with band energies, 2 runs (7 atoms, 81 k-points, bands at 7 k-points, spin-polarised): 2.0 to 2.9 min each on 16 vCPUs (AMD EPYC).", "PBEsol+U single point, 2 runs (7 atoms, 30 k-points, spin-polarised): 19 to 29 s each on 4 vCPUs (Intel Xeon).", "PBEsol+U search for the lowest filling of the orbitals (7 atoms, 30 k-points, spin-polarised, light settings): 52 s on 4 vCPUs (Intel Xeon).", "r²SCAN single point with independent-particle optics, 2 runs (7 atoms, 360 k-points, spin-polarised): 4.8 min (1 k-point for the optics, 34 empty bands) and 30 min (47 empty bands, k·p interpolation between the k-points) on 4 vCPUs (Intel Xeon).", "Together these used 3.8 vCPU-hours."]}}